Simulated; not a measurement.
{"formula": "Na4VO4(OH)", "space_group": "Pnma", "property": "spin–orbit splittings at the band edges", "method": {"name": "r²SCAN with spin–orbit coupling", "program": "dft", "known_error": "In our tests on 11 semiconductors with no atom heavier than tellurium, r²SCAN's split-off energies were typically 5% under the measured ones (in Carrier and Wei, arXiv:cond-mat/0403409), while its gaps are usually too narrow, and its spin splittings have had only one test against measurement (Sakano et al., arXiv:1205.3005)."}, "notes": ["The bands, and so the gap, were made self-consistent with spin–orbit coupling, with no atom moved.", "The crystal has an inversion, which with time reversal keeps every level twofold, so no band's spins are split.", "Coordinates of k are in the reciprocal axes of the conventional cell.", "The remaining notes are on the crystal's structure and ground state.", "In a chromate or an alkali metal's vanadate, the gap in r²SCAN can be too wide, as four were by 15 to 23% in our tests."], "values": {"r²SCAN_gap_without_the_coupling_eV": 4.39, "r²SCAN_gap_with_the_coupling_eV": 4.39, "valence_top_at": "near k = (0, 0.25, 0)", "conduction_bottom_at": "zone-boundary point k = (0, 0.5, 0)", "valence_spin_splitting_meV": 0, "valence_spin_splitting_coefficient_α_eV_Å": 0, "conduction_spin_splitting_meV": 0, "conduction_spin_splitting_coefficient_α_eV_Å": 0}, "structure": {"cell": {"a": 8.913, "b": 7.411, "c": 8.258}, "sites": [["Na", "4a", 0, 0, 0], ["Na", "4c", 0.1271, 0.25, 0.2567], ["Na", "8d", 0.1277, 0.5138, 0.6527], ["V", "4c", 0.3624, 0.25, 0.8512], ["O", "4c", 0.0159, 0.25, 0.5207], ["O", "4c", 0.2052, 0.25, 0.9689], ["O", "4c", 0.3817, 0.25, 0.3447], ["O", "8d", 0.1291, 0.5601, 0.234], ["H", "4c", 0.3304, 0.25, 0.4474]], "relaxed_in": "r²SCAN", "starting_structure": "a calculated one from the Materials Project"}, "ground_state": {"method": "r²SCAN", "program": "dft", "energy_above_hull_meV_per_atom": 0, "magnetic_order": "none"}, "notes_on_the_results": {"notes": ["Without the coupling, neither edge is a threefold level that lies clear of the other bands, so no split-off energy is given."]}, "run_times": {"this_property": ["r²SCAN+SOC single point with band energies (44 atoms, 3×3×3 k-mesh, with a search for the band edges over many further k-points): 30 s on 16 vCPUs (AMD EPYC)."]}}